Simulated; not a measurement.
{"formula": "Ba4MnGa2S6F4", "space_group": "Cmce", "property": "surface energy and band edges", "of": {"face": "(3 1 0)", "terminations": ["S, with S at 0.23 Å and Mn at 0.34 Å beneath it as cut", "Ga, with Ba4S2F4 at 0.47 Å beneath it as cut"]}, "method": {"name": "r²SCAN on a slab", "program": "dft"}, "notes": ["The cut breaks 9.5 Ba–S (3.24 to 3.74 Å), 4.7 Ba–F (2.64 to 2.70 Å), 2.4 Ga–S (2.24 to 2.31 Å) and 1.8 Mn–S (2.61 to 2.68 Å) bonds per nm², for the two new faces together.", "The slab's two sides differ, so its energy and stress are their means, and any pair of numbers is in the order of the terminations.", "The slab is bare and stoichiometric. A learned potential (PET-OMat) chose its cut.", "The remaining notes are on the crystal's structure and ground state.", "r²SCAN can choose the wrong magnetic order, or give one to a crystal that really has none."], "caution": "Some of these results are doubtful; see the notes after them.", "values": {"mean_surface_energy_J_per_m2": null, "ionisation_energy_eV": null, "electron_affinity_eV": null}, "structure": {"cell": {"a": 18.794, "b": 6.157, "c": 12.826}, "sites": [["Ba", "16g", 0.1724, 0.2341, 0.3744], ["Mn", "4a", 0, 0, 0], ["Ga", "8f", 0, 0.1438, 0.6737], ["S", "8f", 0, 0.2305, 0.3431], ["S", "16g", 0.1, 0.2235, 0.1029], ["F", "8d", 0.2475, 0, 0], ["F", "8e", 0.25, 0.4827, 0.25]], "relaxed_in": "r²SCAN", "starting_structure": "a measured one from the Crystallography Open Database", "slab": {"atoms": 204, "thickness_A": 26.3, "surface_cell": {"a": 12.83, "b": 13.18, "gamma": 90.0}}}, "ground_state": {"method": "r²SCAN", "program": "dft", "energy_above_hull_meV_per_atom": 0, "magnetic_order": "antiferromagnetic"}, "notes_on_the_results": {"notes": ["As cut, the slab has an electric field inside, from a polar cut or from charge that passes between its sides, and it wasn't relaxed. Another termination of this face needn't have one. Such a field tilts a slab's levels, and makes its energy depend on its thickness. So its figures are unreliable, and none is given as a value.", "The remaining notes are on the crystal's structure and ground state.", "Without a U, the gap in r²SCAN of a compound with moments on an open d shell can be several times too narrow."], "on_the_method": {"known_error": "None applies, since it gives no value."}}, "run_times": {"this_property": ["The learned potential PET-OMat, first guess at the structure, which DFT may not use (68 atoms): 10 s on 4 vCPUs (AMD EPYC).", "The learned potential PET-OMat, screening and relaxations of candidate slabs, 5 runs: from 12 s (at most 96 atoms) to 5.4 min (at most 200 atoms, 7 faces) on 16 vCPUs (AMD EPYC), summing to 12 min.", "r²SCAN single point, 15 runs (spin-polarised): from 28 s (68 atoms, 2 k-points, cell with vacuum) to 15 min (204 atoms, 4 k-points, cell with vacuum) on 16 vCPUs (AMD EPYC), summing to 77 min.", "r²SCAN single point, 5 runs (spin-polarised): from 5.0 min (68 atoms, 180 k-points) to 50 min (204 atoms, 25 k-points, cell with vacuum) on 32 vCPUs, summing to 2.5 h.", "r²SCAN relaxation in a fixed cell, 5 runs (spin-polarised, cell with vacuum): from 96 s (68 atoms, 4 k-points, 6 steps) to 8.5 min (136 atoms, 4 k-points, 8 steps) on 16 vCPUs (AMD EPYC), summing to 22 min.", "r²SCAN relaxation in a fixed cell (204 atoms, 4 k-points, spin-polarised, cell with vacuum, 8 steps): 9.4 min on 32 vCPUs (AMD EPYC).", "r²SCAN single point with band energies, 4 runs (spin-polarised): from 28 s (68 atoms, 6 k-points, bands at 1 k-point) to 31 min (204 atoms, 4 k-points, bands at 14 k-points, cell with vacuum) on 16 vCPUs (AMD EPYC), summing to 72 min.", "HSE06 single point with band energies (68 atoms, 4 k-points, bands at 2 k-points, spin-polarised): 2.4 min on 32 vCPUs (AMD EPYC).", "HSE06 single point, 2 runs (spin-polarised, cell with vacuum): 2.8 min (68 atoms, 2 k-points) and 5.3 min (136 atoms, 1 k-point) on 16 vCPUs (AMD EPYC).", "Together these used 138 vCPU-hours.", "These runs were for 6 cuts of its faces together."]}}